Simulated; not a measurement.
{"film": "amorphous Ga₂O₃", "defect": "an oxygen vacancy", "method": "Plane-wave PAW DFT in VASP 6.6.1, with the potentials In_d, Ga_d_GW, Zn, O and H, at 450 eV, in a periodic amorphous cell of about 72 metal atoms, made self-consistent at the one k-point (¼, ¼, ¼). Each run begins with a rough one in PBEsol, which in a charged cell gives a BRMIX warning, as it starts from neutral atoms. Every run is a single point at a structure that r²SCAN relaxed in our DFT code, in a cell that a learned potential had quenched. A defect's structure is a minimum from a search about one site. It needn't be the lowest there, nor its charge the stable one. The cell has one defect for about 100 O, and a uniform background cancels any charge. Its O are matched to the perfect film's by the least movement, which also names any vacant site, and a distance from the defect is from the nearest of that site and its H. The O K edge is the absorption of X-rays by one O's 1s electron, in the dipole approximation, as the mean of three polarisations. The cell is made self-consistent, without spin, with a whole 1s electron or half of one taken from that O and from the cell, in the meta-GGA r²SCAN or LAK. With that density held, the empty levels are found at four special k-points. A line's energy is its level, plus the cost in total energy of the whole hole in the same functional, plus one constant for each method, which puts crystalline ZnO's highest peak at 537.6 eV, the median of seven published spectra, which span 1.1 eV. Lines are Gaussians, 1 eV wide at half height, and there are no vibrations or excitations of a second electron. Everything is for 528 to 548 eV. The edge is where the cross-section first reaches 0.25 Mb, the mean energy is weighted by it, and a peak is a maximum that stands out by 3% of the highest. An initial-state shift is the depth of r²SCAN's 1s level with no hole, less the mean in the perfect cell. For that, the levels of the half of the atoms that lie furthest from the defect are aligned with the perfect cell's. The O is the hydroxyl's, or at a vacancy the one within 4 Å whose level the vacancy changes most, up or down. It's compared with the O at the same site of the perfect film. A film's spectrum would be the mean over all its O. In, Ga and Zn count as bonded to O within 2.65, 2.35 and 2.5 Å, and to H within 2.45, 2.2 and 2.25, and H to O within 1.3.", "film's_making": "The film is modelled by 8 cubic, periodic and stoichiometric cells of 180 atoms, with no surface and no hydrogen of their own. A learned potential cooled each from a melt, at 10 K/ps from 1,900 to 700 K, at no pressure. r²SCAN relaxed the cells to zero pressure, though a cube keeps a shear stress of about 1 GPa, and aged them: it put a vacancy (neutral, and +2) or a proton at each O, or a hydride beside each metal atom, relaxed, undid that and relaxed again, and kept any form that was over 0.04 eV lower with no O–O or metal–metal bond. A wider search can still find lower ones. A sputtered or ALD film isn't made so, and its structure may differ.", "known_errors": "At three sites in r²SCAN with a whole hole, a 3×3×3 mesh in place of the four k-points changed the cross-section by 1% on average, and moved the edge and peaks by at most 0.1 eV, though a faint peak can come or go. No larger cell was tried, and no second code has repeated a spectrum.", "lab_check": "Six measured peaks of crystalline β-Ga₂O₃, In₂O₃ and Mg(OH)₂ were compared with our nearest ones. On the scale that we had fixed beforehand, from the highest peaks of ZnO and MgO, r²SCAN's with a whole hole were 1.0 eV off on average, or 30% of the peaks' spacing, which misses our bar of 15%. That matched different peaks of MgO, so after seeing the spectra we set the scale here on ZnO alone. On it the miss is 0.5 eV (15%) with a whole hole in either functional, which is no fresh test. Half a hole does as well on the oxides, but gives no separate first peak in the hydroxide. The heights weren't checked, and we found no measured spectrum of a film like these or of a defect.", "series": "O K edges: oxygen vacancies in amorphous Ga₂O₃", "cell": {"name": "cell 2, site 154", "atoms_with_no_defect": "Ga72 O108", "side_Å": 12.88, "film's_density_g/cm³": 5.26}, "charge": "0", "metals_about_the_vacant_site_in_the_perfect_film": "Ga3", "atoms_within_4_Å_of_the_defect_or_described_below,_by_their_numbers_in_this_cell,_xyz_in_Å": "the vacant site: 0.00 0.00 0.00; Ga 46: -0.01 0.40 1.20; Ga 16: -0.31 1.24 -1.15; O 92: -0.84 -1.34 1.45; O 120: -1.73 -0.35 -1.54; Ga 61: -2.09 -1.21 0.08; O 98: 1.71 1.04 1.75; O 154: 0.85 2.77 -0.67; O 100: -1.07 1.16 2.54; O 125: 0.64 0.95 -2.86; O 119: -1.96 2.24 -1.51; Ga 37: 1.90 2.62 0.82; O 87: -1.57 -2.81 -0.91; O 155: -3.30 0.42 0.82; O 111: 2.20 -1.59 2.41; Ga 59: -2.70 1.81 1.85; Ga 56: 3.00 -0.01 2.46; Ga 4: -3.06 0.74 -2.31; O 164: 0.48 3.32 2.00; Ga 26: -2.13 -2.10 -2.57; Ga 53: -1.33 -2.16 3.03; Ga 70: 0.58 -0.59 -3.87", "O": "atom 111", "is": "the most changed O within 4 Å", "neighbours_(and_how_many_O_each_metal_has)": "Ga at 1.78 Å (4 O), Ga at 1.78 Å (4 O)", "from_the_defect_Å": 3.63, "in_the_perfect_film": "Ga at 1.85 Å (4 O), Ga at 1.85 Å (4 O), Ga at 2.02 Å (5 O)", "moved_from_there_Å": 0.55, "initial-state_shift_in_r²SCAN_eV": -0.95, "of_which_the_change_from_the_perfect_film_eV": -1.2, "absorption_in_the_perfect_film": {"cross-section_in_Mb_at_every_0.5_eV_from_528_eV": {"r²SCAN, whole hole": "0.00 0.00 0.00 0.00 0.00 0.00 0.00 0.02 0.07 0.16 0.41 0.89 1.34 1.35 1.12 0.98 0.84 0.69 0.54 0.46 0.47 0.49 0.51 0.57 0.61 0.62 0.62 0.66 0.67 0.57 0.49 0.49 0.47 0.40 0.35 0.32 0.31 0.33 0.36 0.38 0.39", "r²SCAN, half a hole": "0.00 0.00 0.00 0.00 0.00 0.00 0.00 0.02 0.07 0.16 0.32 0.57 0.87 1.13 1.36 1.40 1.21 0.92 0.66 0.55 0.54 0.55 0.57 0.66 0.76 0.76 0.76 0.82 0.77 0.65 0.64 0.63 0.58 0.52 0.44 0.39 0.38 0.40 0.41 0.43 0.44", "LAK, whole hole": "0.00 0.00 0.00 0.00 0.00 0.00 0.00 0.03 0.09 0.17 0.45 0.95 1.38 1.37 1.14 0.96 0.76 0.58 0.47 0.45 0.48 0.46 0.46 0.52 0.58 0.60 0.61 0.65 0.65 0.54 0.46 0.47 0.45 0.38 0.33 0.30 0.30 0.32 0.36 0.39 0.39"}, "peaks_in_eV_(and_Mb)": {"r²SCAN, whole hole": "534.2 (1.41), 541.8 (0.68)", "r²SCAN, half a hole": "535.3 (1.41), 541.6 (0.82)", "LAK, whole hole": "534.2 (1.43), 541.7 (0.66)"}, "edge_eV": {"r²SCAN, whole hole": 532.74, "r²SCAN, half a hole": 532.81, "LAK, whole hole": 532.7}, "mean_energy_eV": {"r²SCAN, whole hole": 538.88, "r²SCAN, half a hole": 539.28, "LAK, whole hole": 538.8}}, "absorption_with_the_defect": {"cross-section_in_Mb_at_every_0.5_eV_from_528_eV": {"r²SCAN, whole hole": "0.00 0.00 0.00 0.00 0.00 0.02 0.11 0.24 0.40 0.58 0.83 0.89 0.76 0.75 0.73 0.77 0.81 0.66 0.53 0.56 0.57 0.58 0.63 0.65 0.61 0.55 0.52 0.48 0.51 0.52 0.52 0.54 0.54 0.50 0.44 0.37 0.32 0.31 0.33 0.34 0.35", "r²SCAN, half a hole": "0.00 0.00 0.00 0.00 0.01 0.04 0.09 0.18 0.31 0.51 0.71 0.75 0.78 0.86 0.88 0.92 0.89 0.71 0.63 0.62 0.60 0.66 0.80 0.86 0.79 0.71 0.62 0.61 0.62 0.60 0.64 0.68 0.67 0.63 0.54 0.44 0.39 0.39 0.40 0.40 0.41", "LAK, whole hole": "0.00 0.00 0.00 0.00 0.00 0.03 0.12 0.24 0.38 0.59 0.90 0.94 0.78 0.75 0.72 0.75 0.74 0.58 0.53 0.54 0.52 0.53 0.60 0.64 0.61 0.55 0.52 0.49 0.50 0.50 0.51 0.52 0.51 0.46 0.41 0.35 0.31 0.31 0.32 0.33 0.33"}, "peaks_in_eV_(and_Mb)": {"r²SCAN, whole hole": "533.3 (0.91), 535.9 (0.82), 539.4 (0.65), 543.7 (0.55)", "r²SCAN, half a hole": "535.7 (0.93), 539.4 (0.86), 543.5 (0.68)", "LAK, whole hole": "533.3 (0.97), 535.7 (0.77), 539.5 (0.64), 543.6 (0.53)"}, "edge_eV": {"r²SCAN, whole hole": 531.52, "r²SCAN, half a hole": 531.8, "LAK, whole hole": 531.53}, "mean_energy_eV": {"r²SCAN, whole hole": 538.74, "r²SCAN, half a hole": 539.16, "LAK, whole hole": 538.66}}, "change_from_the_perfect_film_eV": {"edge": {"r²SCAN, whole hole": -1.22, "r²SCAN, half a hole": -1.01, "LAK, whole hole": -1.17}, "mean energy": {"r²SCAN, whole hole": -0.14, "r²SCAN, half a hole": -0.12, "LAK, whole hole": -0.15}}, "run_times": ["r²SCAN ground state, with core levels and field gradients, in VASP, 2 runs (179 to 180 atoms): 473 to 594 s each on 16 vCPUs (AMD EPYC).", "r²SCAN single point with a core hole, and its absorption at that density, in VASP, 2 runs (179 to 180 atoms): 1,527 to 2,352 s each on 16 vCPUs (AMD EPYC).", "r²SCAN single point with half a core hole, and its absorption at that density, in VASP, 2 runs (179 to 180 atoms): 2,205 to 3,043 s each on 16 vCPUs (AMD EPYC).", "LAK single point with a core hole, and its absorption at that density, in VASP, 2 runs (179 to 180 atoms): 1,803 to 1,848 s each on 16 vCPUs (Intel Xeon).", "LAK ground state, with core levels and field gradients, in VASP, 2 runs (179 to 180 atoms): 915 to 1,126 s each on 16 vCPUs (AMD EPYC)."]}